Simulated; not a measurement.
{"material": "amorphous SiO₂/largely crystalline HfO₂ with an oxide layer of 50% Be and 50% In", "family": "dipole layers between amorphous silica and largely crystalline hafnia", "design": {"dopant": "Be", "codopant": "In", "share": 50}, "added_cations_1e14_per_cm2": {"Be": 3.63, "In": 3.63}, "method": "Learned potentials made this structure. NEP89 quenched the two films, and PET-MAD relaxed them, and then, with every mass set to 25 u, melted the middle of the stack at 5000 K, held it at 3200 K for 4.5 ps, cooled it to 1400 K in 9 ps and then to 100 K, and relaxed it. r²SCAN at 500 eV (PAW, Γ point, dipole correction) then relaxed it for up to 12 steps, towards 0.12 eV/Å. Atoms tagged 0 stayed where the potentials put them, and those tagged 2 moved as one body. The undoped stacks' and crystalline oxides' values were calculated beforehand in the DFT code, with the same PAW files. A threshold shift is the vacuum step of a blank, which is the same stack with a layer of HfO₂, less this stack's.", "check_against_measurements": "This method missed its check: for six elements, differences between mean shifts were 0.32 V off, where 0.25 was allowed and predicting no change gives 0.44. That supports a large change's direction, and not its size. The other quantities are unchecked. No measured shift was compared for Be. No measured shift was compared for In.", "limits": "There is no silicon channel, gate metal or fixed charge, and the layer was put at the interface by hand. The potentials have no explicit long-range electrostatics. PET-MAD's energies favour large dipoles more than r²SCAN's do, so it probably exaggerates differences between layers. The slab's free faces can set its gap. The melt's height is fixed by an assumed volume for each oxide, which the added thickness mostly repeats.", "note": "This is one small glass. Its step scatters from glass to glass by 0.6 to 1.2 V, depending on the layer, so only the mean of many is a prediction. A state's shares are as the DFT code divides it among the atoms, and another division would give other shares.", "zero_of_the_shifts": "The blank only adds HfO₂ to HfO₂, which should shift nothing, yet its vacuum step lies 0.26 ± 0.05 V from that of the stack with no layer, for an unknown cause. So the zero of these shifts is unsure by about that much, and those from the blank were mostly more negative than the measured ones. This layer's mean shift is negative from the blank and positive from the stack with no layer, so the calculation doesn't show which way it moves a threshold.", "threshold_shift_of_all_cells_V": {"mean": -0.078, "standard_error": 0.077, "cells": 125, "mean_from_the_stack_with_no_layer": 0.182}, "r2SCAN": {"vacuum_step_hafnia_less_silica_eV": -0.82, "slab_gap_eV": 3.248, "highest_filled_state_shares": {"O": 0.93, "Si": 0.0, "Hf": 0.05, "In": 0.02, "Be": 0.0}, "lowest_empty_state_shares": {"O": 0.56, "Si": 0.06, "Hf": 0.02, "In": 0.35, "Be": 0.01}, "threshold_shift_V": -1.009, "largest_force_left_eV_per_angstrom": 0.083, "dopants": {"Be": {"effective_coordination_number": 3.15, "oxygen_bond_angstrom": 1.587, "share_of_its_oxygens_on_Si": 0.9, "share_of_its_oxygens_on_Hf": 0.1}, "In": {"effective_coordination_number": 5.61, "oxygen_bond_angstrom": 2.17, "share_of_its_oxygens_on_Si": 0.62, "share_of_its_oxygens_on_Hf": 0.67}}, "Si_O_Si_bridges": 35, "oxygens_on_one_Si": 26, "O_O_bonds": 0}, "structure_from_the_learned_potentials": {"cell_angstrom": [10.5, 10.5, 28.0], "elements": "O O Si O O Si O O O O Si Si O Si O O Si Si Si O Si O O O Si Si O O O O Si Si O O O O Si O O O O O Si O Si Si O Si O O O O Si O O O O O O O O Si O Si Si Si O O Si O O O O O Hf O O O O O O Hf Hf Hf Hf O Hf Hf O O O O O O O Hf O Hf O O O O O O Hf O Hf Hf O O Hf O Hf O O O O O Hf Hf Hf O O Hf O O O Hf O O O Hf Hf O O Hf O O O O Hf Hf O O O O In In O O O O O Be O O In Be In O Be Be", "tags": "100111001101111001110010100101000110100000010100001100010110011111110101211221212111122111112222212112211222112221221111111122221112212212112222111111111111111111", "positions_angstrom": [[9.664, 5.992, 10.842], [4.109, 6.675, 7.316], [1.584, 4.051, 7.839], [10.443, 7.502, 13.006], [6.731, 9.326, 18.502], [8.79, 4.604, 10.962], [2.352, 7.379, 5.563], [8.678, 5.124, 7.456], [3.978, 1.746, 10.188], [8.902, 3.673, 9.613], [1.629, 8.667, 6.284], [5.581, 5.95, 17.195], [5.214, 9.282, 14.817], [1.842, 8.688, 9.481], [1.673, 2.659, 18.939], [1.655, 8.47, 7.91], [7.398, 9.168, 8.372], [6.591, 8.897, 13.817], [3.469, 9.094, 14.801], [3.367, 5.15, 14.441], [3.836, 0.393, 6.141], [2.869, 3.189, 7.371], [0.714, 4.484, 13.963], [0.127, 3.354, 7.675], [9.598, 4.174, 13.968], [7.943, 5.652, 6.092], [7.91, 9.407, 5.272], [0.598, 8.18, 10.393], [6.96, 10.434, 7.452], [3.096, 7.717, 9.877], [5.672, 6.67, 7.736], [6.789, 10.482, 5.831], [5.194, 10.15, 5.591], [2.351, 10.214, 9.676], [2.533, 10.258, 14.088], [5.534, 3.272, 6.498], [0.237, 7.018, 11.492], [0.074, 8.82, 5.796], [6.182, 8.06, 8.432], [6.534, 6.389, 6.405], [7.602, 4.289, 5.22], [2.514, 9.981, 5.889], [3.943, 3.288, 6.142], [4.871, 9.724, 10.071], [9.007, 8.393, 5.998], [1.02, 0.203, 14.598], [3.984, 0.674, 7.747], [2.973, 6.073, 6.31], [8.116, 2.613, 7.123], [3.692, 1.853, 5.387], [9.155, 3.896, 12.373], [1.766, 4.384, 9.411], [9.042, 3.619, 7.971], [3.614, 4.779, 5.488], [7.008, 1.477, 5.187], [5.125, 6.779, 10.771], [8.846, 6.849, 5.445], [1.655, 6.232, 11.875], [6.081, 4.549, 13.682], [8.65, 8.45, 7.596], [5.913, 5.393, 8.704], [3.833, 0.357, 9.377], [3.295, 9.107, 16.409], [5.889, 2.905, 13.736], [4.12, 2.775, 11.445], [5.82, 5.386, 10.342], [7.208, 5.033, 11.02], [4.578, 4.293, 10.717], [7.038, 2.917, 5.957], [7.554, 9.611, 9.893], [1.665, 5.462, 7.061], [2.894, 3.015, 12.417], [0.545, 6.0, 22.807], [5.894, 5.91, 15.598], [3.061, 4.197, 18.569], [8.185, 7.741, 20.798], [5.465, 0.746, 20.993], [6.867, 2.404, 18.861], [8.23, 2.489, 22.752], [1.36, 1.577, 15.441], [0.54, 2.5, 22.812], [1.765, 6.292, 14.003], [3.119, 7.614, 18.602], [0.155, 6.226, 17.472], [5.247, 9.701, 17.089], [0.538, 9.502, 22.813], [6.938, 4.24, 22.38], [7.968, 7.747, 18.726], [9.268, 9.515, 19.097], [4.192, 2.555, 19.196], [6.907, 6.042, 18.18], [9.407, 2.366, 19.005], [8.185, 4.238, 20.794], [8.23, 9.486, 22.758], [5.464, 4.246, 20.99], [1.687, 7.751, 22.384], [0.215, 0.748, 20.996], [2.993, 0.974, 18.75], [2.935, 7.757, 20.797], [4.102, 5.988, 19.285], [9.116, 7.817, 17.003], [8.185, 0.737, 20.8], [5.464, 7.749, 20.992], [9.445, 2.901, 14.942], [8.61, 1.053, 14.943], [0.213, 7.75, 20.997], [4.349, 2.496, 21.279], [6.936, 7.741, 22.382], [1.274, 0.478, 17.884], [7.379, 3.738, 16.77], [1.685, 0.75, 22.387], [8.234, 5.985, 22.753], [9.601, 2.495, 21.281], [9.372, 0.834, 16.905], [5.788, 2.494, 22.807], [2.981, 9.502, 22.757], [4.286, 0.954, 17.198], [1.926, 5.852, 18.211], [8.196, 4.047, 18.478], [0.039, 9.528, 17.434], [0.526, 2.479, 17.283], [1.158, 8.111, 18.201], [2.195, 3.568, 16.715], [7.946, 0.8, 18.542], [2.936, 4.248, 20.794], [2.986, 6.001, 22.748], [2.983, 2.504, 22.755], [9.603, 5.994, 21.28], [7.104, 7.342, 13.904], [3.949, 9.524, 19.021], [4.86, 7.432, 17.396], [9.599, 9.497, 21.284], [6.934, 0.741, 22.384], [6.801, 0.629, 16.719], [5.792, 5.994, 22.804], [4.353, 5.997, 21.275], [4.733, 4.547, 17.362], [0.215, 4.245, 20.996], [10.016, 4.307, 17.395], [9.337, 6.125, 19.12], [1.69, 4.248, 22.382], [4.348, 9.498, 21.282], [5.788, 9.494, 22.81], [2.936, 0.755, 20.8], [7.918, 9.558, 14.564], [5.45, 2.375, 12.261], [5.682, 2.565, 16.942], [2.563, 3.156, 14.572], [3.112, 7.759, 14.025], [6.277, 9.422, 12.354], [0.42, 9.431, 15.476], [10.201, 0.551, 13.734], [7.107, 1.953, 14.107], [4.9, 5.112, 14.649], [0.552, 6.694, 15.561], [4.742, 2.763, 14.92], [2.928, 5.654, 10.399], [4.564, 8.139, 10.19], [9.194, 7.671, 14.698], [8.67, 5.458, 14.472], [7.056, 5.75, 14.385], [6.395, 9.718, 10.876]]}, "structure_after_r2SCAN": {"cell_angstrom": [10.5, 10.5, 28.0], "elements": "O O Si O O Si O O O O Si Si O Si O O Si Si Si O Si O O O Si Si O O O O Si Si O O O O Si O O O O O Si O Si Si O Si O O O O Si O O O O O O O O Si O Si Si Si O O Si O O O O O Hf O O O O O O Hf Hf Hf Hf O Hf Hf O O O O O O O Hf O Hf O O O O O O Hf O Hf Hf O O Hf O Hf O O O O O Hf Hf Hf O O Hf O O O Hf O O O Hf Hf O O Hf O O O O Hf Hf O O O O In In O O O O O Be O O In Be In O Be Be", "tags": "100111001101111001110010100101000110100000010100001100010110011111110101211221212111122111112222212112211222112221221111111122221112212212112222111111111111111111", "positions_angstrom": [[9.65, 6.024, 10.693], [4.109, 6.675, 7.316], [1.584, 4.051, 7.839], [10.436, 7.582, 12.83], [6.791, 9.492, 18.201], [8.795, 4.638, 10.895], [2.352, 7.379, 5.563], [8.678, 5.124, 7.456], [3.968, 1.824, 10.073], [8.878, 3.652, 9.595], [1.629, 8.667, 6.284], [5.618, 6.103, 16.934], [5.238, 9.367, 14.613], [1.834, 8.762, 9.462], [1.725, 2.81, 18.616], [1.655, 8.47, 7.91], [7.398, 9.168, 8.372], [6.614, 8.983, 13.63], [3.49, 9.194, 14.546], [3.442, 5.262, 14.185], [3.836, 0.393, 6.141], [2.869, 3.189, 7.371], [0.76, 4.604, 13.81], [0.127, 3.354, 7.675], [9.659, 4.27, 13.855], [7.943, 5.652, 6.092], [7.91, 9.407, 5.272], [0.546, 8.262, 10.29], [6.96, 10.434, 7.452], [3.095, 7.812, 9.883], [5.672, 6.67, 7.736], [6.789, 10.482, 5.831], [5.194, 10.15, 5.591], [2.331, 10.285, 9.66], [2.58, 10.356, 13.797], [5.534, 3.272, 6.498], [0.205, 7.062, 11.341], [0.074, 8.82, 5.796], [6.182, 8.06, 8.432], [6.534, 6.389, 6.405], [7.602, 4.289, 5.22], [2.514, 9.981, 5.889], [3.943, 3.288, 6.142], [4.87, 9.785, 10.015], [9.007, 8.393, 5.998], [1.06, 0.324, 14.281], [3.984, 0.674, 7.747], [2.973, 6.073, 6.31], [8.116, 2.613, 7.123], [3.692, 1.853, 5.387], [9.202, 3.936, 12.286], [1.785, 4.394, 9.399], [9.042, 3.619, 7.971], [3.614, 4.779, 5.488], [7.008, 1.477, 5.187], [5.127, 6.835, 10.738], [8.846, 6.849, 5.445], [1.623, 6.282, 11.701], [6.128, 4.663, 13.45], [8.65, 8.45, 7.596], [5.913, 5.393, 8.704], [3.818, 0.401, 9.353], [3.286, 9.185, 16.152], [5.96, 3.023, 13.524], [4.117, 2.838, 11.322], [5.827, 5.434, 10.338], [7.229, 5.092, 10.979], [4.566, 4.365, 10.664], [7.038, 2.917, 5.957], [7.584, 9.645, 9.868], [1.665, 5.462, 7.061], [2.876, 3.039, 12.272], [0.622, 6.16, 22.454], [5.954, 6.061, 15.339], [3.1, 4.349, 18.242], [8.262, 7.901, 20.445], [5.541, 0.906, 20.64], [6.946, 2.559, 18.591], [8.306, 2.65, 22.4], [1.412, 1.665, 15.155], [0.616, 2.66, 22.459], [1.824, 6.391, 13.789], [3.173, 7.786, 18.256], [0.226, 6.377, 17.204], [5.293, 9.845, 16.811], [0.614, 9.663, 22.461], [7.014, 4.401, 22.027], [8.001, 7.901, 18.408], [9.324, 9.652, 18.765], [4.265, 2.707, 18.818], [6.953, 6.166, 17.907], [9.478, 2.512, 18.655], [8.262, 4.399, 20.442], [8.306, 9.646, 22.406], [5.541, 4.406, 20.637], [1.764, 7.911, 22.032], [0.291, 0.908, 20.643], [3.021, 1.13, 18.408], [3.012, 7.917, 20.445], [4.192, 6.156, 18.923], [9.153, 7.954, 16.69], [8.262, 0.898, 20.447], [5.541, 7.909, 20.639], [9.559, 2.998, 14.85], [8.671, 1.153, 14.669], [0.289, 7.911, 20.645], [4.426, 2.657, 20.926], [7.012, 7.902, 22.03], [1.299, 0.622, 17.586], [7.414, 3.871, 16.478], [1.762, 0.911, 22.035], [8.311, 6.145, 22.4], [9.677, 2.655, 20.929], [9.414, 0.931, 16.609], [5.865, 2.654, 22.454], [3.057, 9.662, 22.405], [4.293, 1.072, 16.846], [2.02, 6.021, 17.859], [8.252, 4.217, 18.156], [0.1, 9.664, 17.121], [0.524, 2.614, 16.961], [1.203, 8.263, 17.928], [2.222, 3.698, 16.41], [8.005, 0.946, 18.234], [3.012, 4.409, 20.441], [3.062, 6.161, 22.395], [3.06, 2.664, 22.403], [9.679, 6.155, 20.928], [7.156, 7.44, 13.649], [4.022, 9.69, 18.693], [4.96, 7.616, 17.087], [9.675, 9.658, 20.932], [7.011, 0.901, 22.032], [6.838, 0.792, 16.432], [5.868, 6.155, 22.451], [4.429, 6.158, 20.923], [4.757, 4.703, 17.027], [0.291, 4.406, 20.643], [10.078, 4.477, 17.112], [9.386, 6.298, 18.799], [1.767, 4.408, 22.03], [4.425, 9.658, 20.93], [5.864, 9.654, 22.458], [3.012, 0.915, 20.448], [7.935, 9.665, 14.356], [5.472, 2.442, 12.086], [5.709, 2.705, 16.723], [2.638, 3.255, 14.362], [3.166, 7.87, 13.735], [6.225, 9.543, 12.212], [0.443, 9.559, 15.152], [10.239, 0.702, 13.425], [7.239, 2.13, 13.816], [4.962, 5.248, 14.41], [0.638, 6.856, 15.32], [4.823, 2.86, 14.694], [2.952, 5.73, 10.276], [4.558, 8.211, 10.219], [9.223, 7.791, 14.484], [8.712, 5.556, 14.307], [7.114, 5.861, 14.162], [6.383, 9.831, 10.763]]}, "run_times": ["melt and quench of 2 cells with the learned potential PET-MAD, 64 runs (162 atoms): 2,107 to 5,176 s each on 4 vCPUs (AMD EPYC, Intel Xeon).", "r²SCAN relaxation, 128 runs (162 atoms): 114 to 849 s each on 16 vCPUs (AMD EPYC, Intel Xeon).", "HSE06 single point, 4 runs (162 atoms): 663 to 802 s each on 16 vCPUs (Intel Xeon)."]}